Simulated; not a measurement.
{"formula": "Ni2CuSn", "space_group": "Pmmn", "property": "Mössbauer parameters", "of": {"nucleus": "119Sn"}, "method": {"name": "r²SCAN", "program": "dft", "known_error": "In our tests its isomer shifts missed 27 measured ones by 0.12 mm/s on average, and its splittings were typically a quarter off, and too large for tin(II)."}, "notes": ["The parameters are for atoms at rest. Velocities are for the γ ray of 23.87 keV. The splitting has the sign of eQVzz, for the excited level's tabulated quadrupole moment Q of −132 mb (Stone, IAEA, INDC(NDS)-0833, 2021).", "The isomer shift is against CaSnO₃ or SnO₂, from the density at the nucleus by a straight line that is fitted to the measured shifts of 27 sites. How well it ranks similar crystals hasn't been tested.", "Spin–orbit coupling is left out, which can move the gradients at and beside Sn. In our tests it moved some heavy elements' by next to nothing, and Bi's in Bi₂Se₃ by over half."], "structure": {"origin_choice": 2, "cell": {"a": 4.291, "b": 5.427, "c": 4.438}, "sites": [["Ni", "4e", 0.25, 0.5004, 0.1896], ["Cu", "2a", 0.25, 0.25, 0.7088], ["Sn", "2b", 0.25, 0.75, 0.6937]], "relaxed_in": "r²SCAN", "starting_structure": "a calculated one from the Alexandria database"}, "values": {"sites": {"Sn": {"isomer_shift_mm_per_s": 1.32, "quadrupole_splitting_mm_per_s": -0.18, "Vzz_1e21_V_per_m2": 2.22, "asymmetry": 0.13, "Vzz_axis": "along b (towards a neighbouring Cu)"}}}, "ground_state": {"method": "r²SCAN", "program": "dft", "energy_above_hull_meV_per_atom": 32, "magnetic_order": "none"}, "notes_on_the_results": {"notes": ["By Löwdin's projections, Sn's valence shell holds 1.44 s and 3.27 p electrons, of which the p orbital along the axis of Vzz holds 1.07 electrons, and the two across it 1.10 each on average. These counts move charge from anions to cations, so they compare only between sites with like neighbours, and to about 0.03 electron. In our tests an imbalance of under 0.2 electron followed the gradient poorly. In a few test crystals an s electron was worth about +3.6 mm/s of shift, and a p electron −0.4."]}, "run_times": {"this_property": ["r²SCAN single point with electric field gradients, 2 runs (8 atoms): 21 s (1,760 k-points) and 33 s (3,696 k-points) on 16 vCPUs (AMD EPYC).", "r²SCAN single point (8 atoms, 864 k-points): 47 s on 4 vCPUs (AMD EPYC).", "Together these used 18 vCPU-minutes."]}}